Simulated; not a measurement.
{"formula": "Mg4As2O", "space_group": "I4/mmm", "property": "lattice thermal conductivity", "of": {"temperature_K": 300}, "method": {"name": "the phonons' Boltzmann equation with three-phonon, four-phonon and isotope scattering, and wave-like tunnelling between branches, on forces from r²SCAN", "program": "The DFT code, phono3py 4.13 and FourPhonon 1.3, with our own scripts for the force constants", "known_error": "In our tests near 300 K, some in PBEsol, crystals that were too anharmonic for this method or had imaginary modes came out at 0.3 to 4 times the measured value."}, "notes": ["The crystal is taken as perfectly ordered, and any mixing of its elements on one kind of site, as in a solid solution, would usually lower the conductivity, and greatly if their masses differ widely.", "An element's sites are numbered in the order in which the structure lists them.", "Wavevectors q are in the reciprocal axes of the conventional cell.", "The remaining notes are on the crystal's structure and ground state.", "The gap in r²SCAN is typically 20 to 30% too narrow, by our tests."], "caution": "Some of these results are doubtful; see the notes after them.", "values": {"conductivity_W_per_m_K": null}, "structure": {"cell": {"a": 4.089, "c": 13.769}, "sites": [["Mg", "4c", 0, 0.5, 0], ["Mg", "4e", 0, 0, 0.168], ["As", "4e", 0, 0, 0.3602], ["O", "2a", 0, 0, 0]], "relaxed_in": "r²SCAN", "starting_structure": "a guess, made by putting other elements into another crystal's structure, and relaxing or resizing it with learned potentials"}, "ground_state": {"method": "r²SCAN", "program": "dft", "energy_above_hull_meV_per_atom": 88, "magnetic_order": "none"}, "notes_on_the_results": {"notes": ["The conductivity isn't settled, since at 300 K the calculated widths of its phonons are on average 12.8% of their frequencies, and we trust this perturbation theory only up to 8%. Without four-phonon scattering, whose calculated rates are unsure once they are so high, the mean width would be 6.0%. The fitted force constants give no imaginary phonon.", "The solution itself came to 2.72 W/(m K), as a mean over directions. That and the figures below may be far off, and count as no values. In our tests, crystals that were too anharmonic mostly came out at 0.4 to 0.9 times their measured conductivities, but CuI at 4 times. The force constants were fitted to the forces in 98 randomly displaced supercells, with Born charges found by perturbation theory with r²SCAN.", "By direction, the solution came to 3.01 W/(m K) in the plane of a and b, and 2.15 along c.", "The heat capacity is 2.24 MJ/(m³ K). In displacements as large as classical thermal motion's, the cubic forces are 16% of the harmonic ones. The strongest bonds set that figure, which says little of a loosely held atom. Over all the modes, most of which carry little heat, the phonons' widths are on average 12.8% of their frequencies, and would be 6.0% without four-phonon scattering. Four-phonon collisions make 22% of the scattering of those that carry the heat.", "Half of the heat is carried by phonons below 63 cm⁻¹, and nine tenths below 329, in a spectrum that reaches 557. Half is carried by free paths of over 14 nm, in modes that hold 0.66% of the heat capacity. Half is carried by phonons that are faster than 3.4 km/s, and half by those that live longer than 4.3 ps. These medians follow whichever modes still carry the heat, so more scattering can raise them.", "By frequency, in steps of 50 cm⁻¹ from zero, the shares of the heat are 32, 33, 10, 6, 3, 3, 5 and 3%, with 5% above 400. By branch, counted from the lowest at each wavevector, the first 6 carry 19, 31, 19, 3, 2 and 1%, and the other 15 together 26%.", "These are the 8 modes with the largest shares of the heat on this mesh of 1,690 wavevectors, each with its number of equivalent wavevectors, its frequency, speed and lifetime, and their joint share: branch 1 at q = (1/13, 0, 0), ×4, 23 cm⁻¹, 3.7 km/s, 51 ps, 5.2%; branch 3 at q = (1/13, 0, 1/5), ×8, 50 cm⁻¹, 6.2 km/s, 10 ps, 4.7%; branch 3 at q = (1/13, 0, 0), ×4, 40 cm⁻¹, 6.3 km/s, 14 ps, 4.3%; branch 1 at q = (0, 0, 1/5), ×2, 18 cm⁻¹, 3.6 km/s, 100 ps, 3.4%; branch 2 at q = (0, 0, 1/5), ×2, 18 cm⁻¹, 3.6 km/s, 100 ps, 3.4%; branch 2 at q = (1/13, 1/13, 1/5), ×8, 41 cm⁻¹, 3.9 km/s, 21 ps, 3.4%; branch 3 at q = (1/13, 1/13, 1/5), ×8, 61 cm⁻¹, 5.7 km/s, 7.9 ps, 2.7%; branch 2 at q = (1/13, 1/13, 0), ×4, 37 cm⁻¹, 4.0 km/s, 19 ps, 1.9%. The modes nearest Γ also stand for the longer waves that the mesh misses, so their shares, and those of the lowest frequencies, depend on the mesh. The four-phonon rates are sampled at random, so the lifetime and share of a mode that is scattered mostly that way can be far off.", "It would be 46% higher without four-phonon scattering, 1% higher with one isotope of each element, and the same by relaxation times, which treat every collision as resisting the flow. The rise without four-phonon scattering is more than those collisions' share suggests, partly since it rests on modes with little other scattering, which are sampled coarsely. Tunnelling between modes gives 16% of it, or 0.43 W/(m K), which is left out of the shares of the heat above. Our own correction for the longest sound waves, which phono3py's mesh samples poorly, gives 11% of the conductivity. In grains of 100 nm, whose walls scatter every phonon, it is 2.13 W/(m K), or 78% as much. That includes 0.43 W/(m K) of tunnelling, which was calculated again with the walls' scattering added to the modes' widths. Of the heat in those grains, tunnelling aside, half is carried below 88 cm⁻¹ and nine tenths below 351, and the lowest three branches carry 58%. With tunnelling, the conductivity within such a grain is 2.44 W/(m K) along a, 2.44 along b and 1.52 along c. Tunnelling isn't calculated again for the mean values without four-phonon scattering and with one isotope of each element, but is held at 0.43 W/(m K).", "By the fitted force constants, the lowest optical mode at Γ is 125 cm⁻¹, moving the atoms mostly perpendicular to c, with 77% of its kinetic energy on As and 23% on Mg (23% on Mg2); and the lowest mode of the waves that double the cell, at the zone-boundary point q = (0, 0, 1), is 69 cm⁻¹, moving the atoms mostly perpendicular to c, with 57% of its kinetic energy on As and 37% on Mg (24% on Mg1 and 13% on Mg2). A mode can be low because its atoms are heavy, so these shares needn't show which atom is held most loosely.", "At 300 K its phonons are strongly damped. Heat then also shifts their frequencies, which is left out, and can change the value by a third or more.", "A separate calculation of its harmonic spectrum, by frozen waves, found no imaginary mode at its own wavevectors."]}, "run_times": {"this_property": ["Drawing of randomly displaced supercells: 1 s on 4 vCPUs (AMD EPYC).", "r²SCAN single point, 98 runs: from 9 s (21 atoms, 16 k-points) to 48 s (35 atoms, 12 k-points) on 4 vCPUs, summing to 42 min.", "r²SCAN single point, 4 runs (35 atoms): from 10 s to 14 s (both of those: 3×3×3 k-mesh) on 16 vCPUs (AMD EPYC), summing to 44 s.", "r²SCAN DFPT permittivity and Born charges with their ground state (7 atoms, 147 k-points, 588-point k-mesh for the density and further k-points of its own for the field's response): 83 s on 4 vCPUs (Intel Xeon).", "phono3py and FourPhonon, phonon Boltzmann transport with three-phonon scattering and randomly sampled four-phonon processes, after a fit of force constants to given forces (7 atoms, 1,690 three-phonon q-points): 4.3 min on 16 vCPUs (AMD EPYC).", "Together these used 4.3 vCPU-hours."]}}